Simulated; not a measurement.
{"material": "P6₃/mmc V₂AlC(0001) on I4/mcm Ta₂B(101)", "family": "joints between two conductors", "design": {"substrate": "Ta2B", "film": "V2AlC", "fit": 1}, "method": "One abrupt interface between two stoichiometric slabs in vacuum, at 0 K, with the film strained to the substrate. Indices are on the axes of each space group's standard setting. Each crystal was relaxed beforehand in r²SCAN+rVV10 in VASP. The learned potential PET-MAD ranked its faces and endings, and with D3 chose the arrangement, and but for magnetic metals and some other magnets set the film's thinning and inner displacements and each slab's far face, which DFT holds as they are. r²SCAN+rVV10 in our DFT code (PAW, 480 eV, dipole correction) relaxed up to 6 Å on each side of the interface, and the same atoms of each slab alone, for up to three pairs of endings. The values are those of the pair with the highest work of separation less the cost of its two cuts, which is the potential's less what the bare slabs gain in DFT.", "check_against_measurements": {"summary": "The works were compared with published values for 30 pairs. The 6 pairs of solid elements, whose values rest on estimated surface energies, were 0.27 J/m² off (root mean square), but the 24 of a metal on a carbide, nitride or boride, mostly measured as liquid drops and then raised by 28% (the median by which the solid metals' calculated surface energies exceed their liquids' measured surface tensions), were 1.3 J/m² too high on average, and their differences hardly beat predicting none (1.15 against 1.26 J/m²). The work functions of 41 faces, nearly all of elements, were 0.31 eV off, and 0.11 eV too low on average. Works between other compounds, and the distance, are unchecked. About a fifth of the library was added after this comparison: most of its magnets, ordered alloys and semimetals, every crystal of over 24 atoms, and those with Pr, Nd or a noble gas.", "properties": {"work of separation": {"bar": "missed, with an error in a change of 1.18 J/m², against a bar of 0.45 and 1.44 for predicting no change", "least_change_taken_as_resolved": "1.45 J/m²"}, "contact potential": {"bar": "missed, with an error in a change of 0.41 eV, against a bar of 0.30 and 0.82 for predicting no change", "least_change_taken_as_resolved": "0.45 eV"}}}, "warnings": ["Nothing tests how far the two crystals would react in time, or whether this interface could be grown. Other faces, endings or oxygen contents can give very different values."], "substrate": {"formula": "Ta2B", "space_group": "I4/mcm", "lattice_lengths_A": [5.768, 5.768, 4.861], "face": "(101)", "cells_in_the_ending": 1, "outer_planes_before_relaxing": "Ta, B at 0.3 Å, Ta at 0.6 Å, Ta at 1.9 Å", "on_the_relaxed_bare_face": "each element's outermost atom lies at a depth of 0.0 Å for Ta and 0.5 Å for B", "bare_work_function_eV": 3.65}, "film": {"formula": "V2AlC", "space_group": "P6_3/mmc", "lattice_lengths_A": [2.88, 2.88, 13.097], "face": "(0001)", "cells_in_the_ending": 1, "outer_planes_before_relaxing": "V, C at 1.1 Å, V at 2.3 Å", "on_the_relaxed_bare_face": "each element's outermost atom lies at a depth of 0.0 Å for V, 1.0 Å for C and 4.3 Å for Al", "note": "The lattice lengths are the unstrained crystal's, and the bare levels the strained film's.", "bare_work_function_eV": 4.88}, "fit": "12 cells of V₂AlC(0001) on 4 of Ta₂B(101), with [11-20] along [010], in 87.0 Å² and 180 atoms; the film is strained by +0.8% and +0.1% in the plane and −0.3% along its normal", "values": {"work_of_separation_J_per_m2": 4.88, "shortest_distance_across_A": 2.2, "contact_potential_eV": 1.24}, "standard_errors": {}, "definitions": {"work_of_separation_J_per_m2": "The energy to part the interface into two relaxed slabs, with the film still strained.", "shortest_distance_across_A": "The shortest distance between an atom of the substrate and one of the film.", "contact_potential_eV": "The film's work function less the substrate's, on the bare faces that join."}, "search": ["the learned potential PET-MAD, with D3's dispersion, relaxed 32 placings of 2 pairs of endings, and has a work of separation of 5.56 J/m² for this one", "Ta₂B ends, before relaxing and in one cell of its face, in Ta, B at 0.3 Å, Ta at 0.6 Å, Ta at 1.9 Å", "V₂AlC ends, before relaxing and in one cell of its face, in V, C at 1.1 Å, V at 2.3 Å"], "other_endings": [], "bonding": "shortest distance across 2.20 Å (V–B, the film's atom first); contacts within 1.17 times their covalent radii and 0.7 Å of both atoms' shortest: V–B 9.2 per nm² at 2.20–2.73 Å, V–Ta 18.4 per nm² at 2.36–3.09 Å", "structure": {"cell_A": [[-3.504, 4.582, 0.0], [-11.984, -9.164, 0.0], [0.0, 0.0, 38.4]], "symbols": "Ta B Ta Ta B Ta Ta B Ta Ta B Ta Ta B Ta Ta B Ta Ta B Ta Ta B Ta Ta B Ta Ta B Ta Ta B Ta Ta B Ta Ta B Ta Ta B Ta Ta B Ta Ta B Ta Ta B Ta Ta B Ta Ta B Ta Ta B Ta Ta B Ta Ta B Ta Ta B Ta Ta B Ta Ta B Ta Ta B Ta Ta B Ta Ta B Ta Al V C V Al V C V Al V C V Al V C V Al V C V Al V C V Al V C V Al V C V Al V C V Al V C V Al V C V Al V C V Al V C V Al V C V Al V C V Al V C V Al V C V Al V C V Al V C V Al V C V Al V C V Al V C V Al V C V Al V C V", "substrate_atoms": 84, "positions_from_the_learned_potential_A": [[-8.61, -0.59, 6.93], [-8.79, -3.03, 7.38], [-6.29, -2.45, 7.42], [-7.47, -4.57, 8.68], [-9.78, -3.82, 8.88], [-8.69, -1.71, 9.35], [-6.35, -2.48, 10.53], [-5.25, -0.36, 10.97], [-8.8, -4.28, 11.15], [-8.76, -1.86, 12.41], [-6.39, -1.25, 12.71], [-6.42, -3.7, 13.02], [-8.85, -4.38, 14.25], [-7.73, -2.3, 14.75], [-5.29, -1.61, 14.89], [-6.42, -3.79, 16.15], [-8.76, -3.07, 16.24], [-7.63, -1.01, 16.83], [-5.27, -1.88, 18.11], [-10.33, -4.1, 18.36], [-7.87, -3.62, 18.39], [-3.86, -0.59, 6.93], [-4.04, -3.03, 7.38], [-5.05, 2.13, 7.42], [-6.23, 0.01, 8.68], [-5.03, -3.82, 8.88], [-3.95, -1.71, 9.35], [-5.11, 2.1, 10.53], [-0.5, -0.36, 10.97], [-7.56, 0.3, 11.15], [-4.01, -1.86, 12.41], [-5.14, 3.33, 12.71], [-5.18, 0.88, 13.02], [-7.59, 0.18, 14.27], [-6.48, 2.26, 14.77], [-4.07, 2.97, 14.86], [-5.16, 0.78, 16.19], [-7.47, 1.51, 16.25], [-2.89, -1.01, 16.81], [-3.99, 2.85, 17.99], [-8.9, 0.36, 18.52], [-6.38, 1.02, 18.47], [-14.6, -5.17, 6.93], [-2.8, 1.55, 7.38], [-12.28, -7.03, 7.42], [-1.48, 0.01, 8.68], [-3.79, 0.76, 8.88], [-2.7, 2.87, 9.35], [-12.35, -7.06, 10.53], [-11.24, -4.95, 10.97], [-2.81, 0.3, 11.15], [-2.77, 2.73, 12.41], [-12.38, -5.83, 12.71], [-12.42, -8.28, 13.02], [-2.86, 0.18, 14.24], [-13.74, -6.87, 14.68], [-11.29, -6.17, 14.88], [-12.46, -8.37, 16.04], [-2.76, 1.53, 16.21], [-13.61, -5.58, 16.73], [-11.43, -6.24, 18.15], [-4.15, 0.3, 18.64], [-1.78, 1.04, 18.4], [-9.85, -5.17, 6.93], [-10.03, -7.61, 7.38], [-11.04, -2.45, 7.42], [-12.22, -4.57, 8.68], [-11.02, -8.4, 8.88], [-9.94, -6.29, 9.35], [-11.1, -2.48, 10.53], [-6.49, -4.95, 10.97], [-13.55, -4.28, 11.15], [-10.0, -6.44, 12.41], [-11.13, -1.25, 12.71], [-11.17, -3.7, 13.02], [-13.59, -4.36, 14.25], [-8.93, -6.83, 14.64], [-10.04, -1.59, 14.88], [-11.23, -3.75, 16.15], [-10.12, -7.69, 16.35], [-8.96, -5.61, 16.72], [-10.03, -1.71, 18.04], [-11.42, -8.69, 18.08], [-12.61, -3.29, 18.47], [-1.16, 0.55, 31.47], [-15.11, -4.67, 29.27], [-11.81, -7.59, 28.15], [-1.16, 0.55, 27.03], [-15.1, -4.67, 24.88], [-1.16, 0.52, 22.67], [-11.8, -7.62, 21.61], [-15.12, -4.6, 20.31], [-4.03, 0.17, 31.47], [-2.49, -0.47, 29.27], [-2.7, 1.19, 28.15], [-4.03, 0.17, 27.03], [-2.49, -0.47, 24.88], [-4.01, 0.21, 22.74], [-2.69, 1.17, 21.58], [-2.56, -0.54, 20.36], [-2.91, 2.84, 31.47], [-13.36, -6.96, 29.27], [-13.57, -5.3, 28.15], [-2.91, 2.84, 27.03], [-13.35, -6.96, 24.88], [-2.94, 2.85, 22.68], [-13.61, -5.29, 21.61], [-13.32, -6.92, 20.55], [-5.78, 2.46, 31.47], [-4.24, 1.82, 29.27], [-4.45, 3.48, 28.15], [-5.79, 2.46, 27.03], [-4.24, 1.82, 24.88], [-5.77, 2.51, 22.72], [-4.46, 3.48, 21.51], [-4.24, 1.76, 20.46], [-5.15, -2.5, 31.47], [-7.12, 1.44, 29.27], [-3.82, -1.48, 28.15], [-5.15, -2.5, 27.03], [-7.11, 1.44, 24.88], [-5.19, -2.49, 22.76], [-3.84, -1.45, 21.66], [-7.22, 1.46, 20.65], [-8.03, -2.89, 31.47], [-6.49, -3.52, 29.27], [-6.7, -1.87, 28.15], [-8.03, -2.88, 27.03], [-6.48, -3.52, 24.88], [-8.03, -2.86, 22.67], [-6.7, -1.84, 21.57], [-6.44, -3.52, 20.52], [-6.91, -0.21, 31.47], [-5.37, -0.85, 29.27], [-5.58, 0.81, 28.15], [-6.91, -0.21, 27.03], [-5.36, -0.85, 24.88], [-6.93, -0.24, 22.74], [-5.6, 0.84, 21.68], [-5.34, -0.76, 20.54], [-9.78, -0.59, 31.47], [-8.24, -1.23, 29.27], [-8.45, 0.42, 28.15], [-9.78, -0.59, 27.03], [-8.24, -1.23, 24.88], [-9.78, -0.62, 22.7], [-8.47, 0.38, 21.65], [-8.19, -1.19, 20.29], [-9.15, -5.56, 31.47], [-11.11, -1.61, 29.27], [-7.82, -4.54, 28.15], [-9.15, -5.56, 27.03], [-11.11, -1.61, 24.88], [-9.1, -5.55, 22.77], [-7.82, -4.52, 21.6], [-11.18, -1.62, 20.53], [-12.02, -5.94, 31.47], [-10.48, -6.58, 29.27], [-10.69, -4.92, 28.15], [-12.02, -5.94, 27.03], [-10.48, -6.58, 24.88], [-12.04, -5.96, 22.77], [-10.64, -4.95, 21.71], [-10.43, -6.61, 20.62], [-10.9, -3.27, 31.47], [-9.36, -3.9, 29.27], [-9.57, -2.25, 28.15], [-10.9, -3.27, 27.03], [-9.36, -3.9, 24.88], [-10.86, -3.26, 22.76], [-9.57, -2.22, 21.54], [-9.42, -3.88, 20.47], [-13.77, -3.65, 31.47], [-12.23, -4.29, 29.27], [-12.44, -2.63, 28.15], [-13.78, -3.65, 27.03], [-12.23, -4.29, 24.88], [-13.8, -3.68, 22.75], [-12.42, -2.67, 21.72], [-12.17, -4.39, 20.64]], "relaxed_positions_A": [[-8.61, -0.59, 6.93], [-8.79, -3.03, 7.38], [-6.29, -2.45, 7.42], [-7.47, -4.57, 8.68], [-9.78, -3.82, 8.88], [-8.69, -1.71, 9.35], [-6.35, -2.48, 10.53], [-5.25, -0.36, 10.97], [-8.8, -4.28, 11.15], [-8.76, -1.86, 12.41], [-6.39, -1.25, 12.71], [-6.42, -3.7, 13.02], [-8.84, -4.38, 14.27], [-7.72, -2.28, 14.73], [-5.29, -1.6, 14.88], [-6.42, -3.77, 16.17], [-8.76, -3.07, 16.26], [-7.63, -1.01, 16.81], [-5.26, -1.9, 18.11], [-10.4, -4.11, 18.48], [-7.87, -3.63, 18.42], [-3.86, -0.59, 6.93], [-4.04, -3.03, 7.38], [-5.05, 2.13, 7.42], [-6.23, 0.01, 8.68], [-5.03, -3.82, 8.88], [-3.95, -1.71, 9.35], [-5.11, 2.1, 10.53], [-0.5, -0.36, 10.97], [-7.56, 0.3, 11.15], [-4.01, -1.86, 12.41], [-5.14, 3.33, 12.71], [-5.18, 0.88, 13.02], [-7.59, 0.2, 14.27], [-6.47, 2.29, 14.74], [-4.05, 2.98, 14.85], [-5.16, 0.79, 16.17], [-7.47, 1.51, 16.26], [-2.9, -0.99, 16.8], [-4.03, 2.86, 17.97], [-8.9, 0.32, 18.5], [-6.38, 1.01, 18.46], [-14.6, -5.17, 6.93], [-2.8, 1.55, 7.38], [-12.28, -7.03, 7.42], [-1.48, 0.01, 8.68], [-3.79, 0.76, 8.88], [-2.7, 2.87, 9.35], [-12.35, -7.06, 10.53], [-11.24, -4.95, 10.97], [-2.81, 0.3, 11.15], [-2.77, 2.73, 12.41], [-12.38, -5.83, 12.71], [-12.42, -8.28, 13.02], [-2.85, 0.2, 14.24], [-13.72, -6.85, 14.68], [-11.3, -6.15, 14.86], [-12.44, -8.34, 16.05], [-2.77, 1.53, 16.21], [-13.64, -5.57, 16.75], [-11.46, -6.27, 18.1], [-4.14, 0.26, 18.68], [-1.81, 1.04, 18.41], [-9.85, -5.17, 6.93], [-10.03, -7.61, 7.38], [-11.04, -2.45, 7.42], [-12.22, -4.57, 8.68], [-11.02, -8.4, 8.88], [-9.94, -6.29, 9.35], [-11.1, -2.48, 10.53], [-6.49, -4.95, 10.97], [-13.55, -4.28, 11.15], [-10.0, -6.44, 12.41], [-11.13, -1.25, 12.71], [-11.17, -3.7, 13.02], [-13.59, -4.36, 14.24], [-8.97, -6.85, 14.7], [-10.05, -1.59, 14.89], [-11.23, -3.75, 16.18], [-10.05, -7.65, 16.22], [-8.97, -5.6, 16.78], [-10.02, -1.71, 18.05], [-11.52, -8.74, 18.15], [-12.7, -3.27, 18.48], [-1.13, 0.57, 31.47], [-15.08, -4.65, 29.27], [-11.78, -7.58, 28.15], [-1.13, 0.57, 27.02], [-15.07, -4.65, 24.88], [-1.14, 0.54, 22.68], [-11.77, -7.61, 21.6], [-15.11, -4.6, 20.3], [-4.0, 0.19, 31.47], [-2.46, -0.45, 29.27], [-2.67, 1.21, 28.15], [-4.0, 0.19, 27.02], [-2.46, -0.45, 24.88], [-4.0, 0.22, 22.74], [-2.66, 1.19, 21.57], [-2.55, -0.51, 20.38], [-2.88, 2.86, 31.47], [-13.32, -6.94, 29.27], [-13.54, -5.28, 28.15], [-2.88, 2.86, 27.02], [-13.32, -6.94, 24.88], [-2.9, 2.87, 22.68], [-13.56, -5.27, 21.58], [-13.28, -6.9, 20.52], [-5.75, 2.48, 31.47], [-4.21, 1.84, 29.27], [-4.42, 3.5, 28.15], [-5.76, 2.48, 27.02], [-4.21, 1.84, 24.88], [-5.75, 2.52, 22.72], [-4.43, 3.5, 21.51], [-4.23, 1.77, 20.46], [-5.12, -2.49, 31.47], [-7.09, 1.46, 29.27], [-3.79, -1.47, 28.15], [-5.12, -2.48, 27.02], [-7.08, 1.46, 24.88], [-5.16, -2.48, 22.75], [-3.82, -1.43, 21.66], [-7.2, 1.48, 20.62], [-8.0, -2.87, 31.47], [-6.46, -3.51, 29.27], [-6.67, -1.85, 28.15], [-8.0, -2.87, 27.02], [-6.45, -3.5, 24.88], [-8.01, -2.85, 22.7], [-6.68, -1.82, 21.59], [-6.42, -3.49, 20.51], [-6.88, -0.19, 31.47], [-5.34, -0.83, 29.27], [-5.55, 0.82, 28.15], [-6.88, -0.19, 27.02], [-5.33, -0.83, 24.88], [-6.9, -0.21, 22.75], [-5.58, 0.85, 21.67], [-5.34, -0.76, 20.54], [-9.75, -0.58, 31.47], [-8.21, -1.21, 29.27], [-8.42, 0.44, 28.15], [-9.75, -0.58, 27.02], [-8.21, -1.21, 24.88], [-9.75, -0.6, 22.71], [-8.44, 0.4, 21.64], [-8.16, -1.18, 20.28], [-9.12, -5.54, 31.47], [-11.08, -1.6, 29.27], [-7.79, -4.52, 28.15], [-9.12, -5.54, 27.02], [-11.08, -1.59, 24.88], [-9.08, -5.55, 22.78], [-7.78, -4.51, 21.61], [-11.16, -1.6, 20.51], [-11.99, -5.92, 31.47], [-10.45, -6.56, 29.27], [-10.66, -4.9, 28.15], [-11.99, -5.92, 27.02], [-10.45, -6.56, 24.88], [-12.0, -5.95, 22.75], [-10.6, -4.93, 21.7], [-10.4, -6.58, 20.58], [-10.87, -3.25, 31.47], [-9.33, -3.89, 29.27], [-9.54, -2.23, 28.15], [-10.87, -3.25, 27.02], [-9.33, -3.89, 24.88], [-10.84, -3.25, 22.76], [-9.54, -2.2, 21.54], [-9.35, -3.86, 20.49], [-13.74, -3.63, 31.47], [-12.2, -4.27, 29.27], [-12.41, -2.61, 28.15], [-13.74, -3.63, 27.02], [-12.2, -4.27, 24.88], [-13.76, -3.66, 22.74], [-12.39, -2.66, 21.69], [-12.1, -4.37, 20.59]], "largest_force_eV_per_A": 0.065}, "run_times": ["structure search with the learned potential PET-MAD and D3 (180 atoms): 259 s on 16 vCPUs (Intel Xeon).", "r²SCAN+rVV10 relaxation of a slab in our DFT code, 3 runs (84 to 180 atoms): 148 to 1,251 s each on 16 vCPUs (AMD EPYC, Intel Xeon).", "r²SCAN+rVV10 single point of a slab in our DFT code, 3 runs (84 to 180 atoms): 69 to 244 s each on 16 vCPUs (AMD EPYC, Intel Xeon)."]}